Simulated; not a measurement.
{"formula": "Sr5Zr3F22", "space_group": "P2_12_12", "property": "effective masses", "method": {"name": "r²SCAN without spin–orbit coupling or phonons, as the bare bands' conductivity masses, averaged over each edge's carriers at 300 K", "program": "The DFT code and BoltzTraP2 26.3.1"}, "notes": ["A carrier's mass is the harmonic mean over directions.", "The distance to the next band is the least at one k-point, among the states within 0.1 eV of the edge.", "A density-of-states mass gives the effective density of states at 300 K, and can lie under the conductivity mass where a band isn't parabolic.", "Values are capped at 50 mₑ. A heavier mass is only rough, and the interpolation's noise can make it far too light.", "Coordinates of k are in the reciprocal axes of the conventional cell.", "The remaining notes are on the crystal's structure and ground state.", "The gap of a halide in r²SCAN is typically 25 to 35% too narrow, by our tests."], "caution": "Some of these results are doubtful; see the notes after them.", "values": {"electron_mass_mₑ": "over 50", "electron_masses_by_direction_mₑ": {"along a": "over 50", "along b": "over 50", "along c": "over 50"}, "electron_density_of_states_mass_mₑ": 21, "effective_density_of_conduction_states_at_300_K_per_cm3": 2.4e+21, "conduction_bottom_at": "zone-boundary point k = (0, 0, 0.5)", "distance_to_the_next_conduction_band_eV": 0.0, "hole_mass_mₑ": 24, "hole_masses_by_direction_mₑ": {"along b": 9.5, "along a": "over 50", "along c": "over 50"}, "hole_density_of_states_mass_mₑ": 15, "effective_density_of_valence_states_at_300_K_per_cm3": 1.4e+21, "valence_top_at": "zone-boundary point k = (0, 0, 0.5)", "distance_to_the_next_valence_band_eV": 0.0}, "structure": {"cell": {"a": 7.643, "b": 10.334, "c": 10.256}, "sites": [["Sr", "2a", 0, 0, 0.0216], ["Sr", "2a", 0, 0, 0.461], ["Sr", "2b", 0, 0.5, 0.9371], ["Sr", "4c", 0.2358, 0.7058, 0.2529], ["Zr", "2b", 0, 0.5, 0.5386], ["Zr", "4c", 0.2463, 0.788, 0.7751], ["F", "4c", 0.0112, 0.7987, 0.8759], ["F", "4c", 0.0281, 0.3425, 0.1237], ["F", "4c", 0.0639, 0.158, 0.2923], ["F", "4c", 0.0672, 0.8471, 0.635], ["F", "4c", 0.088, 0.3895, 0.3702], ["F", "4c", 0.0906, 0.6104, 0.7073], ["F", "4c", 0.2121, 0.3916, 0.6005], ["F", "4c", 0.2139, 0.6069, 0.4735], ["F", "4c", 0.2163, 0.9832, 0.8313], ["F", "4c", 0.2369, 0.8873, 0.1143], ["F", "4c", 0.2409, 0.1541, 0.0737]], "relaxed_in": "r²SCAN", "starting_structure": "a measured one from the Crystallography Open Database"}, "ground_state": {"method": "r²SCAN", "program": "dft", "energy_above_hull_meV_per_atom": 0, "magnetic_order": "none"}, "notes_on_the_results": {"notes": ["Electrons, whose edge lies at the zone-boundary point k = (0, 0, 0.5): 96 mₑ along a, 160 along b and 6500 along c, with a harmonic mean of 180. Their density-of-states mass, with all bands and valleys, is 21.2 mₑ. At the edge's own wavevector, the next band lies 0.03 eV higher. Among the states within 0.1 eV of the edge, that vertical distance falls to zero.", "Holes, whose edge lies at the zone-boundary point k = (0, 0, 0.5): 9.52 mₑ along b, 85 along a and 140 along c, with a harmonic mean of 24.2. Their density-of-states mass, with all bands and valleys, is 14.8 mₑ. At the edge's own wavevector, the next band lies 0.04 eV lower. Among the states within 0.1 eV of the edge, that vertical distance falls to zero.", "A check of the slopes at some points suggests that the interpolation makes the holes about 8% too heavy."], "on_the_method": {"known_error": "We have no test on bands as narrow as its electrons' and holes', whose masses depend strongly on the functional, and whose real carriers often hop as small polarons."}}, "run_times": {"this_property": ["r²SCAN single point with band energies, 8 runs (60 atoms, 3×3×3 k-mesh): from 25 s (bands at 1 k-point) to 5.2 min (bands at 160 k-points) on 16 vCPUs (AMD EPYC), summing to 19 min.", "BoltzTraP2, band interpolation and Boltzmann transport (60 atoms, 24 bands, 84 irreducible k-points): 6 s on 4 vCPUs (AMD EPYC).", "Together these used 5.0 vCPU-hours."]}}